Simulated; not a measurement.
{"formula": "TiTa3Mo", "space_group": "Cm", "property": "optical response and colour of a metal", "method": {"name": "r²SCAN", "program": "dft", "known_error": "In our tests on 21 metals, its reflectance near 633 nm missed the measured one by 4 percentage points in the median, but by 19 to 28 in copper, TiN and AuAl₂, and in an earlier test by 38 in VN."}, "notes": ["The spectrum is that of independent particles, without local fields or spin–orbit coupling. The free electrons' damping isn't calculated, but taken as 0.1 eV. The transitions between bands are smeared by 0.1 eV, and their lifetimes, which would smooth peaks and dips, are left out.", "A reflectance is a flat surface's at normal incidence, and the colour is that of its mirror reflection in daylight. They and ε are means over polarisations. The film is free-standing and has that mean ε, and the sunlight is AM1.5G. The sphere is far smaller than the wavelength, and a value for a range is a mean over photon energy.", "The lowest plasmon is taken as the first energy at which ε₁ rises through zero with an ε₂ under 2, or under 5 if that zero is sharp. The strongest peak of energy loss can lie far higher. Over 8 eV ε₁ often grazes zero, so the plasmon can be many eV wide, and another zero could have counted. Its energy hasn't been tested against measurement."], "structure": {"cell": {"a": 13.46, "b": 4.543, "c": 2.852, "beta": 97.88}, "sites": [["Ti", "2a", 0, 0, 0], ["Ta", "2a", 0.1939, 0, 0.7117], ["Ta", "2a", 0.4022, 0, 0.5301], ["Ta", "2a", 0.7955, 0, 0.1602], ["Mo", "2a", 0.5974, 0, 0.3554]], "relaxed_in": "r²SCAN", "starting_structure": "a calculated one from the Alexandria database"}, "values": {"unscreened_plasma_energy_of_free_electrons_eV": 4.89, "least_unscreened_plasma_energy_over_polarisations_eV": 4.6, "polarisation_of_plasmon_and_onset": "in the direction in which the crystal conducts best", "lowest_plasmon_eV": 21.66, "interband_onset_eV": null, "reflectance_percent": {"450 nm": 51, "550 nm": 51, "633 nm": 55, "650 nm": 56}, "permittivity_at_633_nm": {"ε1": -3.0, "ε2": 17}, "interband_ε2": {"0.5 eV": 142, "0.75 eV": 78, "1 eV": 48, "1.25 eV": 28, "1.5 eV": 20, "2 eV": 17, "3 eV": 17, "5 eV": 18}, "plasmonic_quality_−ε1/ε2_at_633_nm": 0.17, "colour_CIELAB": {"L*": 77, "a*": 2, "b*": 1, "C*": 2}, "sunlight_absorbed_by_an_opaque_piece_percent": 35, "daylight_through_a_10_nm_film_percent": 25, "width_of_hyperbolic_range_eV": 0.0, "absorption_of_a_small_sphere_in_water_um2_per_um3": {"400 to 700 nm": 14, "700 to 1350 nm": 4.3}, "mean_interband_ε2_from_800_to_2500_nm": 55}, "ground_state": {"method": "r²SCAN", "program": "dft", "energy_above_hull_meV_per_atom": 60, "magnetic_order": "none"}, "notes_on_the_results": {"notes": ["The free electrons' plasma energy is 4.89 eV (5.1 at 28° from a, 4.9 at 36° from c and 4.6 along b). The plasmon is given for light polarised in the direction in which the crystal conducts best. That polarisation's ε₁ first rises through zero at 2.17 eV, but with an ε₂ of 17 that is too damped to count as a plasmon. The lowest zero that is sharp, or has little loss, is the plasmon at 21.66 eV.", "Up to 8 eV, the mean ε₂ of the transitions between bands has a local peak of 18 at 5.0 eV. For light polarised in the direction in which the crystal conducts best, the ε₂ of the transitions between bands is already over 1 at 0.3 eV, the lowest energy that is looked at, so no onset is given. A clear window, in which it stays under 1 just above the plasmon, is looked for only where the plasmon lies under 5 eV.", "At 633 nm, depending on the polarisation, the reflectance runs from 54 to 56%, a contrast of 2 points.", "The absorption of a small sphere of it in water has no strong, clear peak between 0.5 and 5 eV, but rises to 29 μm² per μm³ by 5 eV. The sphere's plasmon needs ε₁ near −3.5 and a small ε₂.", "From 3.10 eV to 4.13 eV, ε₁ is negative for one polarisation and positive for another, and that is the widest of several such stretches. But to count as hyperbolic it has to be larger in size than ε₂ in both, and no such range is 0.05 eV wide. Within that stretch it comes nearest at 3.63 eV, where ε is −1.3 + 15i at 31° from c and 1.4 + 16i at 38° from a."]}, "run_times": {"this_property": ["r²SCAN single point with independent-particle optics (5 atoms, 768 k-points, 86 bands, k·p interpolation between the k-points): 1.9 min on 4 vCPUs (AMD EPYC)."]}}